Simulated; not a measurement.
{"formula": "ZnS", "space_group": "F-43m", "property": "point defect", "of": {"defect": "interstitial S"}, "method": {"name": "r²SCAN supercell at one k-point, searched from several starting structures in PBEsol, corrected for its size, and set against HSE06's band edges, with the energies of the states that are stable or nearly so from a larger supercell of 128 atoms", "program": "VASP 6.6.1, with our DFT code for the band edges and the permittivity, and pydefect 0.10.1 for the correction", "known_error": "This sort of defect wasn't checked systematically, but donors' levels deeper than 0.1 eV were 0.4 eV from measured ones on average, and anion vacancies' 0.6 eV; formation energies were 0.5 eV off for Schottky and Frenkel pairs, nearly all in halides, and a like calculation of neutral oxygen vacancies was 0.8 eV off; those tests had no larger supercell."}, "notes": ["The remaining notes are on the crystal's structure and ground state.", "The gap in r²SCAN is typically 20 to 30% too narrow, by our tests."], "caution": "Some of these results are doubtful; see the notes after them.", "values": {"host_band_gap_eV": 3.37, "stable_charges": [1, 0, -2], "transition_levels": [{"charges": "+1/0", "above_valence_band_eV": 0.65, "below_conduction_band_eV": 2.73}, {"charges": "0/-2", "above_valence_band_eV": 3.23, "below_conduction_band_eV": 0.14}], "formation_energy_with_fermi_level_at_valence_band_top_eV": {"+2": 1.91, "+1": 1.87, "0": 2.52, "-2": 8.98}, "formation_energy_with_fermi_level_in_mid_gap_eV": 2.52, "growth_for_these_energies": {"favours_the_defect": "most", "chemical_potentials_from_elements_at_0_K_eV": {"S": 0.0}, "in_equilibrium_with": ["elemental S"]}, "opposite_growth": {"chemical_potentials_from_elements_at_0_K_eV": {"S": -1.96}, "in_equilibrium_with": ["elemental Zn"], "adds_to_formation_energy_eV": 1.96}, "unpaired_electrons": {"+1": 1, "0": 0, "-2": 0}, "capture_of_a_carrier": {"charge_before": 1, "captures": "electron", "zero_phonon_line_eV": 2.73, "relaxation_energy_eV": 0.36, "mean_phonon_energy_meV": 38, "huang_rhys_factor": 9.4, "classical_barrier_to_nonradiative_capture_eV": 3.86, "emission_peak_if_radiative_eV": 2.36, "emission_width_at_300_K_eV": 0.35}}, "structure": {"cell": {"a": 5.39}, "sites": [["Zn", "4a", 0, 0, 0], ["S", "4c", 0.25, 0.25, 0.25]], "relaxed_in": "r²SCAN", "starting_structure": "a measured one from the Crystallography Open Database"}, "ground_state": {"method": "r²SCAN", "program": "our DFT code", "energy_above_hull_meV_per_atom": 0, "magnetic_order": "none"}, "notes_on_the_results": {"notes": ["Charges from +2 to −2 were calculated, in a supercell of 54 atoms whose images lie 11.4 Å apart. There, at one mean-value k-point, away from Γ, VASP relaxed 19 defect structures with PBEsol, and then, with r²SCAN, the best at each charge that the defect held. A relaxation stops, often at its first step in the second functional, once it is predicted to gain under 4 meV more in the first or 8 meV in the second, and that gain is counted. One that runs out of steps may have up to 50 meV left. The size correction (after Kumagai and Oba) uses a static permittivity of 8.5.", "Aligned by the mean electrostatic potential, HSE06's valence-band top lies 0.46 eV below r²SCAN's, and its conduction-band bottom 0.20 eV above r²SCAN's, whose gap is 2.71 eV with the supercell's settings. Unless it is said below, a deep level stays put while those edges move, so its depth changes by that edge's shift.", "With r²SCAN, VASP also relaxed the states that are stable or nearly so in a larger supercell, of 128 atoms whose images lie 15.2 Å apart, and corrected them likewise. That changed their energies by −0.06 eV at +2, +0.09 eV at +1, +0.02 eV at 0, −0.12 eV at −1 and −0.42 eV at −2. The results include those changes, while the structures, the relaxation that follows a capture and any other state's energy are the first cell's. Counting from the valence-band top, the first cell alone gave (+1/0) at 0.72 eV.", "The level (0/−2) takes more than one electron at once (negative U), and there the charge −1 lies 0.56 eV higher with its hole self-trapped (and its self-interaction taken out).", "At a charge of −2, it has 4 Zn at 2.25 Å. At a charge of 0, it has 1 S at 2.10 Å and 2 Zn at 2.23 to 2.41 Å, and one S atom has moved 1.1 Å away from it. At a charge of +1, with one unpaired electron and 75% of the atoms' spin on two S, it has 1 S at 2.02 Å and 1 Zn at 2.29 Å, and one S atom has moved 1.1 Å away from it.", "At a charge of +2 it or the atoms near it can rearrange, but the best such structure that was found misses being stable by 0.03 eV where it comes nearest: it has 1 S at 1.97 Å.", "At a charge of +1 the defect can capture an electron from the conduction-band bottom, which frees 2.73 eV. The atoms then move, by 2.2 amu^½ Å in mass-weighted distance, and give 0.36 eV to phonons, so the emission peaks at 2.36 eV. Of that relaxation, 0.14 eV is the correction for the cell's size, mostly for the ions' polarisation beyond it. The motion and its forces are only those within the cell. By the forces that set off that motion, the phonons' mean energy is 38 meV, and so the Huang–Rhys factor is 9.4. That makes the band 0.28 eV wide at half its height in the cold, and 0.35 eV at 300 K. The two states' parabolas cross 3.9 eV up, which is the classical barrier to capture without light. Any error in HSE06's gap passes into these energies. Stiff modes rule the phonons' mean energy, so the Huang–Rhys factor is a lower bound. In our tests in GaN, this method's emission peaks were 0.15 to 0.9 eV too low.", "That near the conduction-band bottom, and at so high a charge, (0/−2) may not lie in the gap at all, given the error of the correction for the cell's size.", "With the Fermi level at the valence-band top, the formation energy is 6.31 eV at a charge of −1. By these runs that charge is never stable.", "The level (0/−2) lies inside r²SCAN's own conduction band, and would leave the gap if it moved with that edge to HSE06's. Each charge's spin was chosen in PBEsol, at a k-point that splits degenerate levels, so a higher one may be the true one. Only the nearest neighbours are listed, so longer bonds may be left out. HSE06 often makes so wide a gap too narrow, by a few tenths of an eV or, in the widest, by over 2 eV, so levels may lie further from one edge or both than is given, and one just inside the true gap may be missed. The edges' error also passes into the formation energies of charged states, and of those with a shallow or localised carrier."]}, "run_times": {"this_property": ["Our DFT code, r²SCAN single point (2 atoms, 6×6×6 k-mesh): 4 s on 4 vCPUs (AMD EPYC).", "Our DFT code, HSE06 single point (2 atoms, 6×6×6 k-mesh): 4 s on 16 vCPUs (AMD EPYC).", "Our DFT code, r²SCAN single point with band energies (2 atoms, 432 k-points, bands at 4 k-points): 3 s on 4 vCPUs (AMD EPYC).", "Our DFT code, r²SCAN DFPT Γ-point phonons, permittivity and Born charges with their ground state (2 atoms, 7×7×7 k-mesh, 7×7×7 k-mesh for the density and further k-points of its own for the field's response): 7 s on 4 vCPUs (AMD EPYC).", "pydefect, finite-size charge corrections, 27 runs: 1 to 5 s each on 4 vCPUs, summing to 67 s.", "Its runs, timed or not, include those on the perfect crystal, and any on an element, but not those behind its hull of competing phases."]}}